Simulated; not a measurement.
{"formula": "GaSb", "crystal": "GaSb", "space_group": "F-43m", "property": "how much a point defect lowers the lattice thermal conductivity", "of": {"defect": "a vacancy on Sb's site", "site": "4c (0.25, 0.25, 0.25)", "charge": 1, "unpaired_electrons": 0, "masses_amu": {"Sb": 121.8}, "1e20_per_cm3_as_percent_of_the_atoms": 0.29}, "series": ["Defects on Sb's site in GaSb, at a charge of +1, as scatterers of heat", "A vacancy on Sb's site in GaSb, at each charge, as a scatterer of heat", "A vacancy on Sb's site in different crystals, at a charge of +1, as a scatterer of heat"], "method": {"programs": "VASP 6.6.1 for the forces, phono3py 4.13 for three-phonon scattering and the Boltzmann equation, FourPhonon 1.3 for four-phonon scattering, and our own scripts for the sum over the three lowest branches, isotope scattering (by Tamura's formula), relaxations, force constants and T-matrix", "steps": ["The defect was relaxed in r²SCAN from only 3 starting structures, which ended within 0.05 eV of each other, and the lowest was kept, so a lower structure may have been missed. Its charge and spin were chosen to give a closed shell, and we haven't checked that this charge is the stable one at any Fermi level.", "It was relaxed in r²SCAN in supercells of 64 and 216 sites, and from r²SCAN's structure in HSE06 and in PBEsol in 64, each at that method's own lattice constants, in a uniform background charge. Since one k-point can distort a defect in the small supercell, r²SCAN relaxed it there with 4 symmetric ones, and the force that one alone then leaves was taken out of the other two methods' relaxations. Its distances and stretching constants are given for the large supercell in r²SCAN, and for the small one in the other two.", "In each of those, force constants were calculated for the first neighbours of the vacant site, and for any far-moved or spin-bearing atoms and their neighbours, by moves of ±0.02 Å, with symmetry used for equivalent atoms. HSE06 and PBEsol take the change from the small supercell to the large one from r²SCAN. Further out, to about 12 Å, the change in the force constants comes from the defect's strain and the pure crystal's third-order constants.", "Each phonon's rate of scattering is the T-matrix's, which holds to all orders for one defect in an endless crystal (after Mingo and others, 2010). It's averaged over the defect's orientations, multiplied by the concentration, and added to the phonon's other rates. A rate that is given for a frequency is a weighted mean over the phonons within about 12% of it, each scaled to it as the fourth power (or within about 20% and as the square, for the pure crystal's). So near a sharp resonance it can be far from the rate at that very frequency. Mass and bonds interfere, so their separate parts don't add up to the whole. A resonance here is a frequency at which one scattering channel's phase shift rises through an odd multiple of π/2, where that channel scatters as strongly as it can. It may be sharp or very broad, and is counted only if the shift goes on by at least 0.1π before it falls back. The shifts are found with the crystal's spectrum smoothed over about 0.2% of its highest frequency, so a resonance that needs a sharper feature of that spectrum, such as a flat band's edge, isn't counted. In 200 tests on coarser grids of frequencies and wavevectors, 96% gave the same result within 3%. In the others the lowest resonance moved by up to 60%, or was found on only one grid.", "The pure crystal was relaxed in each method, at 0 K and with no thermal expansion. HSE06's was relaxed in r²SCAN with the hybrid's change in the forces and stress added, as found in a supercell of 64 atoms.", "Its harmonic force constants come from moving each atom by ±0.02 Å, in r²SCAN in a supercell of 216 atoms. HSE06's and PBEsol's are those, plus the method's own difference from r²SCAN in 64 atoms. Each supercell has one k-point, away from Γ, and a cutoff of 420 eV. The host's Ga has its d shell in the PAW core. The dipoles' long-range part has VASP's Born charges in PBEsol, and the electronic permittivity in r²SCAN from our DFT code. It's multiplied by 1.07 in HSE06 and 0.92 in PBEsol, as fitted to their distant force constants.", "Its third- and fourth-order constants were fitted to the forces in small, randomly shaken supercells, in r²SCAN and in PBEsol. HSE06 has no fit of its own. It takes r²SCAN's, with the third order multiplied by 1.07, the ratio of the two methods' cubic forces in one shaken supercell.", "The conductivity is the lattice's alone, with three-phonon, four-phonon and natural isotope scattering, and is a mean over directions unless one is named. Relaxation times were summed over a mesh of 29,791 wavevectors, except in the three lowest branches, which our own script summed over 6,000 distinct ones that crowd towards Γ. There the three- and four-phonon rates are interpolated, with the three-phonon ones near Γ calculated on meshes two and four times as fine. For longer waves than were calculated, both are taken to fall as the square of the frequency. What the full solution of the Boltzmann equation adds to the relaxation times' result was taken from a mesh of 9,261 wavevectors, and the tunnelling between branches was added."], "known_error": "This method missed our pass mark against measurements at 300 K. For 11 impurities that give few free carriers, r²SCAN's added thermal resistivity is typically off by a factor of 1.6, either way, where the mark was 1.5. The worst three are off by 2.5 to 3, and the conductivity itself typically by 22%. Of 21 pairs of their samples that differ clearly, 15 are in the right order. A twelfth impurity gave no result. It's much worse for dopants that give free carriers. For five in Si, 3C-SiC and GaN, the measured added resistivity is typically four times r²SCAN's, and can be far more, probably because the carriers' own scattering is left out. So these values aren't those of a crystal with that many free carriers. The change in the force constants is cut off beyond the nearest atoms, in every method alike. Against r²SCAN's own forces for a frozen sound wave, on ten dopants, that put the bonds' part of the scattering off by about 10% in the middle of the acoustic band, and by a typical factor of 1.5 (2.7 at worst) at the lowest frequencies tested, either way. Against published calculations of 12 defects, r²SCAN's added resistivity is within 40% for nine. For three shallow dopants it's about two to four times smaller than theirs, which we haven't explained."}, "results": {"r²SCAN": {"mean_conductivity_at_300_K_without_free_carriers_W_per_m_K": {"pure": 36.0, "1e17 per cm³": 35.6, "1e18 per cm³": 33.2, "1e19 per cm³": 23.2, "1e20 per cm³": 9.92, "1e21 per cm³": 3.28}, "defects_per_cm3_that_lower_it_by": {"a tenth": 1.4e+18, "half": 2.3e+19}, "with_1e20_defects_per_cm3": {"fall_at_300_K_percent": 72, "added_thermal_resistivity_at_300_K_m_K_per_kW": 73, "other_conductivities_W_per_m_K": {"at 200 K": {"pure": 58.8, "with_defects": 12.7}, "at 400 K": {"pure": 25.2, "with_defects": 8.31}, "at 600 K": {"pure": 15.2, "with_defects": 6.35}, "with boundaries that limit free paths to 20 nm, at 300 K": {"pure": 4.6, "with_defects": 2.66}, "with boundaries that limit free paths to 100 nm, at 300 K": {"pure": 11.0, "with_defects": 4.18}, "with boundaries that limit free paths to 1000 nm, at 300 K": {"pure": 23.4, "with_defects": 6.33}}, "below_which_half_of_the_heat_is_carried_by_relaxation_times_at_300_K": {"frequency_THz": {"pure": 1.2}, "free_path_nm": {"pure": 530}}, "mean_scattering_rates_of_phonons_at_300_K_per_ns": {"0.5 THz": {"in_the_pure_crystal": 1.8}, "1 THz": {"in_the_pure_crystal": 2.5}, "2 THz": {"in_the_pure_crystal": 44}, "3 THz": {"in_the_pure_crystal": 50}}}, "lowest_resonance": {"frequency_THz": 1.3}, "the_neighbours_of_the_empty_site": [{"to": "2 Ga", "distance_Å": 2.09}, {"to": "2 Ga", "distance_Å": 3.11}], "Sb's_neighbours_in_the_pure_crystal": [{"to": "4 Ga", "distance_Å": 2.66, "stretching_constant_eV_per_Å2": 5.1}]}, "PBEsol": {"mean_conductivity_at_300_K_without_free_carriers_W_per_m_K": {"pure": 29.6, "1e17 per cm³": 29.2, "1e18 per cm³": 26.6, "1e19 per cm³": 18.4, "1e20 per cm³": 8.27, "1e21 per cm³": 2.79}, "defects_per_cm3_that_lower_it_by": {"a tenth": 9.7e+17, "half": 2.2e+19}, "with_1e20_defects_per_cm3": {"fall_at_300_K_percent": 72, "added_thermal_resistivity_at_300_K_m_K_per_kW": 87, "other_conductivities_W_per_m_K": {"at 200 K": {"pure": 49.8, "with_defects": 10.7}, "at 400 K": {"pure": 20.4, "with_defects": 6.83}, "at 600 K": {"pure": 11.8, "with_defects": 5.1}, "with boundaries that limit free paths to 20 nm, at 300 K": {"pure": 4.13, "with_defects": 2.38}, "with boundaries that limit free paths to 100 nm, at 300 K": {"pure": 9.46, "with_defects": 3.58}, "with boundaries that limit free paths to 1000 nm, at 300 K": {"pure": 19.6, "with_defects": 5.22}}, "below_which_half_of_the_heat_is_carried_by_relaxation_times_at_300_K": {"frequency_THz": {"pure": 1.2}, "free_path_nm": {"pure": 420}}, "mean_scattering_rates_of_phonons_at_300_K_per_ns": {"0.5 THz": {"in_the_pure_crystal": 1.9}, "1 THz": {"in_the_pure_crystal": 3.7}, "1.5 THz": {"in_the_pure_crystal": 24}, "2 THz": {"in_the_pure_crystal": 53}, "3 THz": {"in_the_pure_crystal": 98}}}, "lowest_resonance": {"frequency_THz": 1.1}, "the_neighbours_of_the_empty_site": [{"to": "1 Ga", "distance_Å": 2.07}, {"to": "1 Ga", "distance_Å": 2.08}, {"to": "2 Ga", "distance_Å": 3.15}], "Sb's_neighbours_in_the_pure_crystal": [{"to": "4 Ga", "distance_Å": 2.65, "stretching_constant_eV_per_Å2": 5.1}]}}, "structure": {"host": {"cell_in_Å": {"r²SCAN": {"a": 6.136}, "PBEsol": {"a": 6.127}}, "sites_in_r²SCAN": [["Ga", "4a", 0.0, 0.0, 0.0], ["Sb", "4c", 0.25, 0.25, 0.25]], "starting_structure": "a calculated one from the Materials Project"}, "nearby_atoms_in_r²SCAN_in_Å_from_the_empty_site_with_x_along_a_and_y_in_the_plane_of_a_and_b": [["Ga", 1.07, -1.07, 1.44], ["Ga", -1.07, 1.07, 1.44], ["Ga", -1.8, -1.8, -1.78], ["Ga", 1.8, 1.8, -1.78], ["Sb", 2.84, -2.84, 0.08], ["Sb", -2.84, 2.84, 0.08], ["Sb", 2.98, 0.01, 3.04], ["Sb", -0.01, -2.99, 3.04], ["Sb", -2.99, -0.01, 3.04], ["Sb", 0.01, 2.98, 3.04], ["Sb", -3.1, 0.03, -3.1], ["Sb", -0.04, 3.1, -3.1], ["Sb", 0.03, -3.1, -3.1], ["Sb", 3.1, -0.04, -3.1], ["Sb", 3.11, 3.11, 0.06], ["Sb", -3.11, -3.11, 0.06]]}, "notes": {"on all the methods": ["These values are for this defect alone, spread at random, with no clusters or precipitates. The higher concentrations may be far more than the crystal can dissolve.", "A charged defect comes with free carriers or with other defects that balance its charge, and their own scattering is left out, as is any heat that carriers conduct. For a shallow dopant, the free carriers can scatter more than the dopant does.", "The charge's pull on the ions is included only within the supercell. In 16 tests in r²SCAN, carrying it on to 11 Å by Coulomb's law typically raised the added resistivity by about 10% (from −4 to +21%), so it's probably a little low here, unless other charges screen that pull. The rates at the lowest frequencies typically rose by half, and at most nearly threefold, while some others fell. In 56 more tests it moved the lowest resonance by over 10% in about a tenth, and at most by a factor of two.", "Spin–orbit coupling is left out.", "In r²SCAN, the added resistivity at 1e20 per cm³ changes by 2.4% without the finest mesh of wavevectors, by relaxation times.", "In the small supercell, one k-point leaves a force of up to 0.13 eV/Å in r²SCAN on the structure that was relaxed with several. So the defect feels its periodic images strongly there, and the other methods' differences from r²SCAN are less sure.", "The pure crystal's band gap closes, or nearly so, at Γ in PBEsol. The supercells' k-points avoid Γ, and have a gap.", "The pure crystal's own force constants and scattering rates were calculated once beforehand, in 258 core-hours, which the runs below leave out.", "VASP prints its BRMIX warning once in a charged cell's first, rough run, since that starts from neutral atoms' density. That one is harmless."], "on r²SCAN": ["Left free, it lost some of the symmetry of r²SCAN's structure in the small supercell, but gained only 3 meV by that. The single k-point lacks that symmetry too and is the likely cause, so it was relaxed again with the symmetry held, and that is the structure used."]}, "run_times": ["r²SCAN relaxation in VASP, 7 runs (63 to 215 atoms): 219 to 4,219 s each on 32 vCPUs (AMD EPYC, Intel Xeon).", "r²SCAN relaxation in VASP (63 atoms): 69 s on 16 vCPUs (AMD EPYC).", "r²SCAN force constants in VASP (63 atoms): 1,200 s on 16 vCPUs (AMD EPYC).", "the change in the force constants, and the supercell's stability, 4 runs: 1 to 2 s each on 4 vCPUs (AMD EPYC, Intel Xeon).", "r²SCAN force constants in VASP, 6 runs (215 atoms): 1,109 to 2,370 s each on 32 vCPUs (AMD EPYC, Intel Xeon).", "the T-matrix, and the Boltzmann equation in phono3py, 3 runs: 245 to 352 s each on 16 vCPUs (AMD EPYC, Intel Xeon).", "the scattering's phase shifts, for any resonances, 3 runs: 92 to 96 s each on 16 vCPUs (AMD EPYC).", "HSE06 relaxation in VASP (63 atoms): 585 s on 16 vCPUs (AMD EPYC).", "HSE06 force constants in VASP, 2 runs (63 atoms): 1,878 to 2,033 s each on 16 vCPUs (AMD EPYC, Intel Xeon).", "PBEsol relaxation in VASP (63 atoms): 86 s on 16 vCPUs (AMD EPYC).", "PBEsol force constants in VASP (63 atoms): 574 s on 16 vCPUs (AMD EPYC)."]}